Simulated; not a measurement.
{"formula": "CaMgOS", "space_group": "Pca2_1", "property": "Bader charges", "method": {"name": "r²SCAN, with Bader's analysis of the density", "program": "our DFT code", "known_error": "In our tests on over 100 crystals, our DFT code's and VASP's mean charges of an element differed by 0.01 e in the median, and by about 0.3 e at most, in perchlorates, where our DFT code's match a calculation with all the electrons."}, "notes": ["A Bader charge is not an oxidation state: in a salt it's usually smaller, and in an alloy it also counts how the atoms share the space.", "Our own script averages the atoms' charges, and gives any maximum of the density on a bond between two like atoms of a non-metal or metalloid to those atoms.", "The remaining notes are on the crystal's structure and ground state.", "The gap in r²SCAN is typically 20 to 30% too narrow, by our tests."], "values": {"mean_charges_e": {"Ca": 1.54, "Mg": 1.72, "O": -1.69, "S": -1.56}, "mean_basin_volumes_Å3": {"Ca": 13.1, "Mg": 5.4, "O": 19.8, "S": 33.8}}, "structure": {"cell": {"a": 5.846, "b": 8.811, "c": 5.599}, "sites": [["Ca", "4a", 0.0004, 0.1668, 0], ["Mg", "4a", 0.1056, 0.5715, 0.0943], ["O", "4a", 0.0899, 0.5799, 0.4477], ["S", "4a", 0.0087, 0.1601, 0.4996]], "relaxed_in": "r²SCAN", "starting_structure": "a calculated one from the Open Quantum Materials Database"}, "ground_state": {"method": "r²SCAN", "program": "our DFT code", "energy_above_hull_meV_per_atom": 128, "magnetic_order": "none"}, "run_times": {"this_property": ["Our DFT code, r²SCAN single point with Bader charges (16 atoms, 150 k-points): 29 s on 4 vCPUs (AMD EPYC)."]}}